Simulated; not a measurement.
{"title": "the first reaction of F₂ near the Ge–Ge back bond of (*Ge)₂GeF₂, on Si₀.₅Ge₀.₅(100)-(2×1), with one F on each dimer atom (after 1 F₂)", "sort": "an etchant's first reaction at a bond", "process": "chemical etching, by neutral molecules or atoms in a vacuum, with no ions, light or solvent", "equation": "the surface + F₂(g) → F (on a further Si47) + F (on its neighbour Ge44 and a further Si51), with the surface's Ge44–Si51 parted", "notation": "A star marks an atom that is bound to the rest of the solid, a dot a dangling bond, and (g) one molecule or atom in the gas.", "surface": "Si₀.₅Ge₀.₅(100)-(2×1), with one F on each dimer atom. It was made from the H-ended face, with F in place of each H. The surface had already been through (*Ge)₂(*SiF)GeF + F₂(g) → (*Ge)₂GeF₂ + *SiF₂. Each earlier step gave the lowest such product that a search found, whatever its barrier.", "molecules": ["F₂, fluorine"], "method": {"slab": "The slab was cut from the bulk crystal, with 7 atomic layers and an H-capped back. The lowest 2 layers and their H are held. For this record DFT relaxed all but the 32 held atoms of the slab's 82 (Ge₂₈Si₂₈H₁₆F₁₀), in a periodic cell of 11.07 by 11.07 Å at 90° (1.22 nm²) that is 27.5 Å high.", "dft": "Plane-wave PAW DFT, with a cutoff of 570 eV (around which the plane waves fade out), a 2×2 mesh of k-points shifted from Γ by 0.5 and 0.5 of a step, Gaussian smearing of 0.01 eV and a dipole correction. Each gas is one molecule in a box, at the same cutoff. Structures were converged on r²SCAN+rVV10's own forces, to 0.03 eV/Å unless a doubt says otherwise, by our optimiser, in which a learned potential only chooses the next point. Each energy is then a single point with a search for lower electronic states, magnetic ones included. The values in HSE06-D3(BJ), rev-vdW-DF2 and RPBE are such single points on r²SCAN+rVV10's structures, and not those methods' own minima or saddles. RPBE has no dispersion term, so can put a state that dispersion binds, as it does a large adsorbed molecule, far too high.", "search": "Paths were searched with the potential PET-MAD (PET-MAD-S 1.6, learned from r²SCAN without spin), with D3(BJ) added. From 5 choices of reacting atoms it relaxed 112 poses with the bonds half made, tried to climb from 21 of them to saddles, and drove the bonds from 10 other starts, and found 10 paths, repeats included. The choices were of these sorts: end on; side on. 3 of the lowest paths were then tried in DFT. The record gives one that runs downhill from the gas if there is one, and otherwise the lowest, preferring those without side reactions. Each saddle has a negative curvature in DFT, and was followed down on both sides. A lower path, or another reaction altogether, may exist. Any barrier between the gas and the path's start wasn't searched for in DFT. Beside those counts, a second search from 40 new starts, with another learned potential, offered DFT no further path. Paths that begin after some other reaction were refused.", "zero_point_terms": "They are harmonic, from the vibrations of 8 atoms at and around the reacting bonds, with all the others held.", "warnings": "The optimiser's points go through the program's interface for dynamics, which can warn of a trajectory's energy whenever the search jumps to an unrelated structure. A real change of electronic state at a given structure shows against its single point, and is then listed as a doubt."}, "known_errors": ["Where 17 saddles from the same search were set against experiments, mostly for small molecules on silicon and metals, r²SCAN+rVV10's energy from the gas was off by 0.38 eV on average (70% of their mean size), and too low in 16. Against seven measured activation energies of eliminations from silanes, halodisilanes and germanes in the gas, r²SCAN+rVV10 with zero-point terms was off by 0.18 eV on average (8%), and missed our mark on the changes between like reactions (0.28 eV off, or about 100% of their mean size). On those molecules ωB97M-V (7%) and CCSD(T) (5%) met our marks. The highest step of one atom's removal didn't predict the measured activation energies of eight whole etches of Si and SiO₂, and missed our mark. Three of those, all by halogens or their atoms, had a stage for which no path to a stable product was found, and the other five were off by 0.8 eV on average (about 80%).", "In a random 44 steps with a whole barrier, a harder search from another seed moved that by a mean 0.04 eV (3%), and lowered no highest saddle by over 0.05 eV, but in two it found only a barrier 0.3 or 0.5 eV (5 or 48%) higher. Of eight with a partial or stray path, it lowered one by 1.05 eV (75% of those barriers' mean). Of 11 with no barrier, it gave a saddle in one. ", "Energies are electronic ones, extrapolated to no smearing, with no zero-point, thermal or entropy terms and no spin–orbit coupling. They hold for this slab and coverage, and the slab's size wasn't varied for this case.", "A surface that earlier steps prepared may not be in its lowest form. ", "Only this bond was searched, so the etchant may react more easily at another. "], "doubts": ["The alloy is one random arrangement, with each layer half Ge and every dimer Si–Ge, whereas Ge gathers at a real face.", "Some of these results are doubtful; see the notes after them."], "reacting_bonds": {"mechanism_searched": "A search for the cleavage of just this bond found no path from the whole etchant and surface. So this one asked only for one F–F bond's parting beside it, and the equation tells what followed.", "how_the_search_began": "end on", "bonds_to_break": ["F83–F84"], "pairs_that_the_search_drew_together": ["Ge44–F83"]}, "outcome": "One saddle was found on the path.", "values": [{"quantity": "barrier", "definition": "The energy of the saddle less that of the path's start.", "eV": {"r²SCAN+rVV10": 0.02, "HSE06-D3(BJ)": 0.03, "rev-vdW-DF2": 0.02, "RPBE": 0.06}, "agreement": "The slab's 3 methods with dispersion span 0.01 eV.", "zero_point_term_to_add_eV": {"r²SCAN+rVV10": -0.01}}, {"quantity": "saddle's energy from the gas", "definition": "The energy of the saddle less that of the reactants apart. It's negative where the saddle lies below the gas's level.", "eV": {"r²SCAN+rVV10": -0.19, "HSE06-D3(BJ)": 0.0, "rev-vdW-DF2": -0.09, "RPBE": 0.27}, "agreement": "The slab's 3 methods with dispersion span 0.19 eV, or 100% of r²SCAN+rVV10's value. RPBE, without dispersion, has the opposite sign to r²SCAN+rVV10.", "zero_point_term_to_add_eV": {"r²SCAN+rVV10": 0.01}}, {"quantity": "reverse barrier", "definition": "The energy of the saddle less that of the path's end.", "eV": {"r²SCAN+rVV10": 5.7, "HSE06-D3(BJ)": 5.51, "rev-vdW-DF2": 5.56, "RPBE": 5.17}, "agreement": "The slab's 3 methods with dispersion span 0.19 eV, or 3% of r²SCAN+rVV10's value.", "zero_point_term_to_add_eV": {"r²SCAN+rVV10": -0.04}}, {"quantity": "largest rise", "definition": "Each method's own largest rise from one state to a later one, between the reactants and the products, among the states that it calculated. In r²SCAN+rVV10 it's from the path's start to the saddle.", "eV": {"r²SCAN+rVV10": 0.02, "HSE06-D3(BJ)": 0.03, "rev-vdW-DF2": 0.02, "RPBE": 0.27}, "agreement": "The slab's 3 methods with dispersion span 0.01 eV.", "zero_point_term_to_add_eV": {"r²SCAN+rVV10": -0.01}}, {"quantity": "adsorption energy", "definition": "The energy of the path's start less that of the reactants apart. It's negative where the gas binds, before it reacts. Only places near the reacting sites were searched.", "eV": {"r²SCAN+rVV10": -0.2, "HSE06-D3(BJ)": -0.03, "rev-vdW-DF2": -0.11, "RPBE": 0.21}, "agreement": "The slab's 3 methods with dispersion agree on the sign, and span 0.17 eV, or 85% of r²SCAN+rVV10's value. RPBE, without dispersion, has the opposite sign to r²SCAN+rVV10.", "zero_point_term_to_add_eV": {"r²SCAN+rVV10": 0.02}}, {"quantity": "reaction energy", "definition": "The energy of the path's end less that of the reactants apart. It's negative where the step releases energy. The product is the minimum in which this path ends, and may not be the lowest.", "eV": {"r²SCAN+rVV10": -5.89, "HSE06-D3(BJ)": -5.51, "rev-vdW-DF2": -5.65, "RPBE": -4.9}, "agreement": "The slab's 3 methods with dispersion agree on the sign, and span 0.38 eV, or 6% of r²SCAN+rVV10's value. RPBE, without dispersion, has the same sign as r²SCAN+rVV10.", "zero_point_term_to_add_eV": {"r²SCAN+rVV10": 0.05}}], "rate_constants": {"about": "log₁₀ of rates in s⁻¹ over one saddle at one site, by harmonic transition-state theory. Each takes its method's energies, and r²SCAN+rVV10's quantum vibrations of the atoms that the zero-point terms cover, with those under 50 cm⁻¹ raised to that. The spread is that of the methods with dispersion. It isn't the whole error, since tunnelling, other paths, anharmonic motion and the other atoms' entropy are left out. None is given where a barrier is too low for the theory, or from a molecule that the method binds by under 3kT. They haven't been checked against measurements, and aren't rates of growth or etching.", "tables": [{"of": "From the gas over the saddle. It's for a free site and an ideal gas at 1 Torr, and holds while adsorbed molecules mostly desorb again. None is given where they would mostly fill the site.", "rates": [{"celsius": 25, "log10_per_second": {"r²SCAN+rVV10": null, "HSE06-D3(BJ)": 2.7, "rev-vdW-DF2": 4.2, "RPBE": -1.9}}, {"celsius": 250, "log10_per_second": {"r²SCAN+rVV10": 4.8, "HSE06-D3(BJ)": 3.0, "rev-vdW-DF2": 3.9, "RPBE": 0.4}, "spread_in_decades": 1.8}, {"celsius": 600, "log10_per_second": {"r²SCAN+rVV10": 4.4, "HSE06-D3(BJ)": 3.3, "rev-vdW-DF2": 3.9, "RPBE": 1.8}, "spread_in_decades": 1.1}]}, {"of": "Backwards from the path's end over the saddle.", "rates": [{"celsius": 25, "log10_per_second": {"r²SCAN+rVV10": -82.3, "HSE06-D3(BJ)": -79.0, "rev-vdW-DF2": -79.9, "RPBE": -73.4}, "spread_in_decades": 3.3}, {"celsius": 250, "log10_per_second": {"r²SCAN+rVV10": -40.9, "HSE06-D3(BJ)": -39.0, "rev-vdW-DF2": -39.5, "RPBE": -35.8}, "spread_in_decades": 1.9}, {"celsius": 600, "log10_per_second": {"r²SCAN+rVV10": -18.9, "HSE06-D3(BJ)": -17.8, "rev-vdW-DF2": -18.1, "RPBE": -15.8}, "spread_in_decades": 1.1}]}]}, "notes": ["In the potential, 9 of the 10 paths that were found reached the product with no saddle."], "states": {"about": "All of these are r²SCAN+rVV10's, unless a key names another method. An atom's number is its place in the cell, and a bonded neighbour is any atom within about 1.3 times the sum of the covalent radii, which at a saddle can be a mere contact. Energies count from the surface before the step, with any arriving gas far away. An imaginary wavenumber is from DFT's curvature along a direction that the optimiser's model gave, so its size is a lower limit. Bader's charges are left out where their basins were doubtful, and on a slab with covalent bonds between like atoms, where their signs can mislead. Löwdin's are on another scale, and are too positive by the electrons that their orbitals miss, as their mean shows. A slab's gap and edges are those of the whole thin slab at its k-points, surface states and underside included, so they aren't the material's own. Those points omit Γ, so they can overstate even the slab's gap, and serve only to compare states. Where a molecule has no bound empty level, its LUMO is a state of its box. The dipole is the whole cell's, and is positive where its positive end is on top.", "in_order": [{"state": "the surface before the step", "is": "a minimum", "bonded_neighbours_Å": {"Ge44": "Si51 2.38, Ge52 2.43, Ge36 2.44, Ge39 2.46"}, "loewdin_charges_e": {"Ge44": -0.1, "mean of all atoms": 0.04}, "gap_eV": {"r²SCAN+rVV10": 1.47, "HSE06-D3(BJ)": 1.89}, "band_edges_from_the_vacuum_eV": {"r²SCAN+rVV10": {"highest_filled": -7.02, "lowest_empty": -5.55}, "HSE06-D3(BJ)": {"highest_filled": -7.37, "lowest_empty": -5.48}}, "dipole_e_Å": -1.4}, {"state": "the arriving gas", "is": "a molecule of F₂", "lengths_Å": {"F83–F84": 1.4}, "bonded_neighbours_Å": {"F83": "F84 1.40", "F84": "F83 1.40"}, "loewdin_charges_e": {"F83": 0.02, "F84": 0.02, "mean of all atoms": 0.02}, "homo_lumo_gap_eV": {"r²SCAN+rVV10": 4.73, "HSE06-D3(BJ)": 7.19}}, {"state": "the path's start", "is": "a minimum", "energy_eV": -0.2, "lengths_Å": {"F83–F84": 1.4, "Ge44–F83": 3.59}, "bonded_neighbours_Å": {"Ge44": "Si51 2.38, Ge52 2.43, Ge36 2.45, Ge39 2.46", "F83": "F84 1.40", "F84": "F83 1.40"}, "loewdin_charges_e": {"Ge44": -0.1, "F83": 0.01, "F84": 0.02, "mean of all atoms": 0.04}, "gap_eV": {"r²SCAN+rVV10": 1.26, "HSE06-D3(BJ)": 1.9}, "dipole_e_Å": -1.38}, {"state": "the saddle", "is": "a saddle", "energy_eV": -0.19, "lengths_Å": {"F83–F84": 1.41, "Ge44–F83": 3.21}, "imaginary_wavenumber_per_cm": 62, "bonded_neighbours_Å": {"Ge44": "Si51 2.39, Ge52 2.44, Ge36 2.45, Ge39 2.46", "F83": "F84 1.41", "F84": "F83 1.41"}, "loewdin_charges_e": {"Ge44": -0.1, "F83": 0.0, "F84": 0.04, "mean of all atoms": 0.04}, "gap_eV": {"r²SCAN+rVV10": 0.91, "HSE06-D3(BJ)": 1.88}, "dipole_e_Å": -1.36}, {"state": "the path's end", "is": "a minimum", "energy_eV": -5.89, "lengths_Å": {"F83–F84": 2.69, "Ge44–F83": 2.16}, "bonded_neighbours_Å": {"Ge44": "F83 2.16, Ge36 2.42, Ge39 2.42, Ge52 2.43", "F83": "Si51 1.66, Ge44 2.16", "F84": "Si47 1.66"}, "loewdin_charges_e": {"Ge44": 0.3, "F83": -0.41, "F84": -0.49, "mean of all atoms": 0.04}, "gap_eV": {"r²SCAN+rVV10": 1.09, "HSE06-D3(BJ)": 1.48}, "dipole_e_Å": -1.42, "other_bonds_since_the_reactants": "Si47–F84 and Si51–F83 formed, and Ge44–Si51 parted"}]}, "structures": {"about": "Positions in Å of the reacting groups and the atoms that hold them, with the vacuum along +z. The minima and saddles are r²SCAN+rVV10's. The slab is periodic in its plane, so two bonded atoms may be printed a cell apart.", "the path's start": "Ge36 5.56 2.80 12.44; Ge39 8.33 -0.03 12.62; Ge44 6.80 1.35 13.97; Si47 9.77 -1.41 13.96; Si51 4.95 0.43 15.15; Ge52 8.48 2.64 15.18; F83 7.65 -0.14 17.12; F84 9.02 -0.25 17.38", "the saddle": "Ge36 5.57 2.80 12.45; Ge39 8.33 -0.03 12.62; Ge44 6.80 1.34 13.98; Si47 9.78 -1.41 13.96; Si51 4.94 0.43 15.15; Ge52 8.49 2.63 15.18; F83 7.79 -0.10 16.68; F84 8.95 -0.28 17.47", "the path's end": "Ge36 5.47 2.85 12.44; Ge39 8.43 -0.16 12.55; Ge44 7.14 1.57 13.65; Si47 9.45 -1.21 14.47; Si51 4.53 0.33 15.49; Ge52 8.63 2.79 15.13; F83 6.09 0.87 15.40; F84 8.43 -0.47 15.54"}, "notes_on_the_results": {"doubts": ["By the path's end, Ge44–Si51 parted too. The search didn't ask for that, and the energies include it.", "At the saddle none of the step's own bonds is clearly forming or breaking: each is either well beyond a bond's length or little changed by the unstable mode, in which F83 moves most. So it's either a very loose saddle or that of another motion on the way, such as a group's turning. Values that rest on it are this path's, and a better path may lie lower."]}, "run_times": ["r²SCAN+rVV10 relaxation, with the learned potential PET-MAD choosing the steps, 12 runs (80 to 84 atoms): 39 to 278 s each on 16 vCPUs (AMD EPYC, Intel Xeon).", "r²SCAN+rVV10 single point, with a search for lower electronic states, 15 runs (80 to 84 atoms): 64 to 272 s each on 16 vCPUs (AMD EPYC, Intel Xeon).", "search for the lowest product with the learned potential PET-MAD and D3(BJ), 2 runs (82 to 84 atoms): 290 to 400 s each on 16 vCPUs (AMD EPYC).", "r²SCAN+rVV10 relaxation of a molecule in the DFT code, with the learned potential PET-MAD choosing the steps (2 atoms): 16 s on 8 vCPUs (AMD EPYC).", "r²SCAN+rVV10 single point of a molecule in the DFT code, with a search for lower electronic states (2 atoms): 18 s on 8 vCPUs (AMD EPYC).", "relaxations with the learned potential PET-MAD and D3(BJ) (82 atoms): 154 s on 8 vCPUs (AMD EPYC).", "search for the step's paths with the learned potential PET-MAD and D3(BJ), 2 runs (84 atoms): 1,186 to 4,456 s each on 16 vCPUs (AMD EPYC).", "starts for a second search with the learned potential PET-MAD and D3(BJ), 2 runs (84 atoms): 257 to 282 s each on 8 vCPUs (AMD EPYC).", "searches for saddles and their ends with a learned potential, and not DFT, 2 runs (84 atoms): 181 to 279 s each on one shared H100.", "r²SCAN+rVV10 search for saddles and their ends in the DFT code, with the learned potential PET-MAD choosing the steps, 2 runs (84 atoms): 3,602 to 9,418 s each on 16 vCPUs (AMD EPYC).", "rev-vdW-DF2 single point of a molecule in the DFT code, with a search for lower electronic states (2 atoms): 8 s on 8 vCPUs (AMD EPYC).", "RPBE single point of a molecule in the DFT code, with a search for lower electronic states (2 atoms): 5 s on 8 vCPUs (AMD EPYC).", "HSE06-D3(BJ) single point of a molecule in the DFT code, with a search for lower electronic states (2 atoms): 14 s on 8 vCPUs (AMD EPYC).", "ωB97M-V single point of a molecule in the DFT code, with a search for lower electronic states (2 atoms): 33 s on 8 vCPUs (AMD EPYC).", "rev-vdW-DF2 single point, with a search for lower electronic states, 5 runs (82 to 84 atoms): 65 to 246 s each on 16 vCPUs (AMD EPYC, Intel Xeon).", "RPBE single point, with a search for lower electronic states, 5 runs (82 to 84 atoms): 74 to 116 s each on 16 vCPUs (AMD EPYC, Intel Xeon).", "HSE06-D3(BJ) single point, with a search for lower electronic states, 4 runs (82 to 84 atoms): 19 to 24 s each on one H200.", "ωB97M-V single point, with a search for lower electronic states, 3 runs (82 to 84 atoms): 54 to 58 s each on one H200.", "r²SCAN+rVV10 force constants by finite differences in the DFT code, 7 runs (82 to 84 atoms): 933 to 1,608 s each on 16 vCPUs (AMD EPYC 9755).", "r²SCAN+rVV10 force constants by finite differences in the DFT code (2 atoms): 20 s on 8 vCPUs (AMD EPYC).", "rev-vdW-DF2 single points on 3 structures in the DFT code, with a search for lower electronic states (84 atoms): 276 s on 16 vCPUs (AMD EPYC).", "RPBE single points on 3 structures in the DFT code, with a search for lower electronic states (84 atoms): 236 s on 16 vCPUs (AMD EPYC).", "HSE06-D3(BJ) single points on 3 structures in the DFT code, with a search for lower electronic states (84 atoms): 57 s on one H200.", "search for open lines to the bond with the learned potential PET-MAD and D3(BJ) (84 atoms): 438 s on 16 vCPUs (Intel Xeon).", "r²SCAN+rVV10 search for a direct attack in the DFT code, with the learned potential PET-MAD choosing the steps (84 atoms): 856 s on 16 vCPUs (AMD EPYC).", "search for an intact product with the learned potential PET-MAD and D3(BJ) (84 atoms): 489 s on 16 vCPUs (AMD EPYC).", "HSE06-D3(BJ) single point, with a search for lower electronic states (84 atoms): 590 s on 16 vCPUs (AMD EPYC).", "ωB97M-V single point, with a search for lower electronic states (84 atoms): 4,413 s on 16 vCPUs (Intel Xeon)."]}